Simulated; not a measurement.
{"property": "binding of a point defect to a dislocation", "host": "Ge", "host_structure": "diamond-cubic", "dislocation": "perfect screw dislocation", "burgers_vector": "1/2⟨110⟩, 4.02 Å long", "line": "⟨110⟩", "form": "glide set, reconstructed with a double period, which in r²SCAN lies 0.06 eV/Å above the lowest form found", "defect": "In in place of Ge", "series": ["Substitutes for Ge, and its vacancy, at the perfect screw dislocation (glide set) in Ge, by defect", "In in place of Ge at the dislocations of Ge, by dislocation", "Substitutional In at the perfect screw dislocation (glide set) in diamond-cubic elements, by host"], "definition": "The defect's energy in the perfect crystal less that at its best place found at the core, each over the same cell without it, so that a positive value means attraction. The defect is defined by the atoms added and removed, and may take any shape. The main value has the Fermi level 48% of the way up each method's own gap, which is about as near to the middle as the clean cores stay neutral in HSE06, and on each side the charge that HSE06 makes stable there, among those found. The cores' own bands keep their filling.", "cell": "A periodic cell of 576 atoms, 16.1 Å long along the line, has two straight dislocations of opposite sign. Each lies 20 Å from the nearest other, and the cell was strained to cancel its mean stress, except along the line. They were begun undissociated, and the cell is too small for widely split partials. One dislocation takes the defect.", "method": "Plane-wave PAW DFT in our DFT code, at 0 K, with no vibrations or spin–orbit coupling. Every run has a cutoff of 330 eV (the middle of its fade, and below the program's default for many elements), with our DFT code's larger frozen core for Ge, and Gaussian smearing of 0.01 eV. r²SCAN relaxed the structures, at its own lattice. The values in HSE06 and a dielectric-dependent r²SCAN hybrid (5.6% exact exchange, which is 1/ε∞ in r²SCAN) are single points on those. Each supercell's energy follows our DFT code's search for lower electronic states, magnetic ones included. The reference is a perfect supercell of 576 atoms with the same length along the line. Forces are under 0.02 eV/Å, at the k-point (¼, ¼, ¼). Charged cells have Kumagai and Oba's correction, with r²SCAN's static permittivity (a mean of 17.7), and the two cells are aligned by the potential at the atoms farthest from the cores. A charge counts only where our own test finds its carriers bound to the defect, and not spread through the cell or along a core. A carrier that only a hybrid's own relaxation would trap is missed.", "search": "At the core the learned potential PET-MAD made 63 relaxations, from unlike sites and from random leaps. At each charge of the main search another learned potential relaxed 43 starts. DFT relaxed 14 structures: the lowest of those and some sites picked for their strain or bonding, and at other charges its own lowest and some with a bond opened. The perfect crystal was searched likewise, with 3 in DFT.", "known_errors": "This kind of calculation missed its small check against measurements. In Si, r²SCAN binds neutral O 44% and neutral B 90% more strongly than measured, and neutral Au 53% more weakly, though measurements average over sites. A weaker check of sites, mostly against images of nitride alloys, passed with 9 of 10: in eight cases in GaN, AlN and diamond (four from one experiment) r²SCAN puts the solute on the observed side of the core, as its size alone would, and in GaN it picks the dislocation that gathers more Al, but not the one that gathers more Mg. Binding energies in other hosts, and the charge levels, are unchecked. In 15 repeats, a cell with 1.8 times the atoms changed r²SCAN's binding by 0.025 eV (3%) on average, and by up to 0.08 eV (20%) for a charged dopant in GaAs. In 5, a longer line changed it by 0.016 eV (1%) on average. In 29 random cases, two searches from different seeds, one twice as wide and neither with exchanges of atoms, gave main values within 0.05 eV in 25. For a vacancy and an interstitial in SiC they differed by 0.6 and 0.7 eV (19 and 66%). In 6 cases the energy at some charge differed by over 0.1 eV, so the other charges and the levels are less sure. On 67 bindings in 14 semiconductors, r²SCAN in VASP differed by 0.024 eV (2%) on average, and at most by 0.18 eV (43%), for Cu in InP. That leaves out five in which VASP ended in another spin state, and those in which it gave no value. In 58 tests of r²SCAN, PBEsol and RPBE on small cells, these settings gave forces within 0.5% of those at 600 eV with the default cores.", "doubts": ["Some of these results are doubtful; see the notes after them."], "charge": {"at_the_core": -1, "in_the_perfect_crystal": -1}, "binding_energy_eV": {"r²SCAN": 0.37, "HSE06": 0.39, "dielectric-dependent r²SCAN hybrid": 0.38}, "agreement": "All find attraction. They span 0.02 eV, or 5% of their mean size.", "by_charge": {"+1": {"r²SCAN at the core": "leaves holes in a band", "r²SCAN in the perfect crystal": "leaves holes in a band"}, "0": {"r²SCAN at the core": "leaves holes in a band", "r²SCAN in the perfect crystal": "leaves holes in a band"}, "−1": {"r²SCAN at the core": "4 Ge at 2.56–2.70 Å, 0.0 μB", "r²SCAN in the perfect crystal": "4 Ge at 2.56 Å, 0.0 μB", "binding_eV": {"r²SCAN": 0.37, "HSE06": 0.39}}}, "charge_levels": {"about": "Transitions between the charges that count, in eV above the perfect crystal's valence edge, so with no shallow, hydrogen-like ones. HSE06 has only the charges that r²SCAN makes stable in or near its gap, at the core or in the crystal. The core's are given only within the window in which the clean core stays neutral, as judged by the clean array's bands and by opening a bond to trap two carriers.", "r²SCAN": {"crystal's_gap": 0.34, "in_the_perfect_crystal": "none found", "window": [0.05, 0.15], "at_the_core": "none found", "binding_eV_with_the_Fermi_level_at_the_window's_ends": [0.37, 0.37]}, "HSE06": {"crystal's_gap": 0.77, "in_the_perfect_crystal": "none found", "window": [0.17, 0.42], "at_the_core": "none found", "binding_eV_with_the_Fermi_level_at_the_window's_ends": [0.39, 0.39]}}, "by_place": {"about": "r²SCAN's binding at each unlike place that it relaxed, with the charge −1 there and in the perfect crystal.", "columns": ["x from the core's middle (Å)", "y", "the clean site's volume (% over the crystal's)", "nearest atoms", "binding (eV)"], "rows": [[0.8, -0.6, 5.5, "4 Ge at 2.56–2.70 Å", 0.37], [-2.9, -0.4, 5.4, "4 Ge at 2.57–2.64 Å", 0.35], [0.7, -2.8, 5.5, "4 Ge at 2.58–2.63 Å", 0.35], [2.8, 2.7, 2.8, "4 Ge at 2.54–2.66 Å", 0.31], [1.4, 3.8, 2.8, "4 Ge at 2.51–2.65 Å", 0.13], [-9.8, -10.3, 0.3, "4 Ge at 2.56–2.57 Å", 0.03, "between the dislocations"], [-4.3, 0.5, -3.3, "4 Ge at 2.52–2.61 Å", -0.1]]}, "structures_in_r²SCAN": {"about": "Of the main states. Atoms are given in Å from the guest, with z along the line, and at the core y normal to {111}. The crystal's nearest neighbours are 2.46 Å apart. A Löwdin charge depends on its basis, and suits only a comparison of the two places.", "clean_core": {"period_ang": 8.03, "in_8.03_ang_of_line": {"rings_of_3_4_5_or_7_atoms": {"5": 4, "7": 8}, "atoms_without_their_four_usual_neighbours": {}}, "shortest_and_longest_bonds_ang": {"Ge–Ge": [2.4, 2.64]}, "least_and_greatest_bond_angle_deg": [92, 126]}, "at_the_core": {"ang_from_the_core's_middle": 1.0, "clean_site's_Voronoi_volume_percent_over_the_crystal's": 5.5, "clean_site's_neighbours": {"Ge": 4}, "electron's_potential_energy_at_the_clean_site_over_the_far_atoms'_eV": -0.01, "nearest_atoms": "4 Ge at 2.56–2.70 Å", "ang_off_its_site": 0.08, "host_atoms_that_moved_over_0.3_bonds": 0, "Lowdin_charge_e": 0.08, "moment_added_to_the_cell_muB": 0.0, "charge_correction_eV": 0.04, "atoms": ["In 0.00 0.00 0.00", "Ge -0.05 -2.54 0.33", "Ge -1.66 1.18 1.55", "Ge 2.21 0.96 1.07", "Ge 0.06 0.01 -2.70", "Ge 3.50 0.14 -0.93", "Ge 2.29 0.94 -2.88", "Ge -1.50 3.47 0.54", "Ge 1.16 -3.31 -1.61", "Ge -2.40 -3.11 -0.20", "Ge -3.84 0.23 1.17", "Ge 1.11 -3.13 2.46", "Ge -0.03 -2.31 -3.57", "Ge 0.83 4.21 -0.14", "Ge 2.13 3.38 1.70", "Ge 3.43 -2.33 -1.28"]}, "in_the_perfect_crystal": {"nearest_atoms": "4 Ge at 2.56 Å", "ang_off_its_site": 0.0, "host_atoms_that_moved_over_0.3_bonds": 0, "Lowdin_charge_e": 0.05, "moment_added_to_the_cell_muB": 0.0, "charge_correction_eV": 0.04, "atoms": ["In 0.00 0.00 0.00", "Ge 1.21 -0.86 2.09", "Ge 1.21 -0.86 -2.09", "Ge 0.00 2.56 0.00", "Ge -2.42 -0.86 0.00", "Ge 0.02 -0.01 4.03", "Ge 0.02 -0.01 -4.04", "Ge -3.51 -0.01 2.01", "Ge -2.35 -3.29 0.00", "Ge -1.16 3.32 2.01", "Ge -3.51 -0.01 -2.01", "Ge 2.32 3.32 0.00", "Ge 3.50 -0.01 2.04", "Ge -1.16 3.32 -2.01", "Ge 1.18 -3.29 2.04", "Ge 1.18 -3.29 -2.04", "Ge 3.50 -0.01 -2.04"]}}, "notes_on_the_results": {"doubts": ["With the guest replaced by Ge again, the dislocation relaxed up to 0.40 eV below the clean cell in r²SCAN. In every method such a fall is taken off the binding of each state whose core has changed in that way, which the main one's hasn't. A state that is only about halfway there is unsure by the whole fall, and a level includes any difference between its two charges' falls.", "In r²SCAN the clean cell would itself take up charge at that Fermi level, so the neutral line isn't the true reference there.", "Our DFT code warned of gap_may_close in HSE06 and the dielectric-dependent r²SCAN hybrid."]}, "run_times": ["r²SCAN relaxation of the host alone in the dipole's cell, with a search for lower electronic states, in our DFT code (576 atoms): 391 s on 32 vCPUs (AMD EPYC).", "a search of a defect's sites and shapes, with the learned potential PET-MAD, 2 runs (576 atoms): 266 to 394 s each on 16 vCPUs (AMD EPYC).", "r²SCAN relaxation of the defect in the dipole's cell, with a search for lower electronic states, in our DFT code, 14 runs (576 atoms): 29 to 79 s each on one H100.", "relaxations with a learned potential, and not DFT, 6 runs (576 atoms): 3 to 8 s each on one shared H100.", "r²SCAN relaxation of the host after the guest has left, in the dipole's cell, with a search for lower electronic states, in our DFT code (576 atoms): 28 s on one H100.", "HSE06 single point of the defect in the dipole's cell, with a search for lower electronic states, in our DFT code, 2 runs (576 atoms): 50 s each on one H100.", "HSE06 single point of the host alone in the dipole's cell, with a search for lower electronic states, in our DFT code (576 atoms): 47 s on one H200.", "r²SCAN relaxation of carriers that the clean core traps, in the dipole's cell, with a search for lower electronic states, in our DFT code, 2 runs (576 atoms): 489 to 642 s each on 32 vCPUs (AMD EPYC).", "dielectric-dependent r²SCAN hybrid single point of the defect in the dipole's cell, with a search for lower electronic states, in our DFT code (576 atoms): 65 s on one H100.", "dielectric-dependent r²SCAN hybrid single point of the host alone in the dipole's cell, with a search for lower electronic states, in our DFT code (576 atoms): 63 s on one H100.", "r²SCAN relaxation of the host alone in the perfect supercell, with a search for lower electronic states, in our DFT code (576 atoms): 359 s on 32 vCPUs (AMD EPYC).", "r²SCAN relaxation of the defect in the perfect supercell, with a search for lower electronic states, in our DFT code, 3 runs (576 atoms): 28 to 54 s each on one H100.", "HSE06 single point of the defect in the perfect supercell, with a search for lower electronic states, in our DFT code (576 atoms): 56 s on one H100.", "HSE06 single point of the host alone in the perfect supercell, with a search for lower electronic states, in our DFT code (576 atoms): 46 s on one H200.", "dielectric-dependent r²SCAN hybrid single point of the defect in the perfect supercell, with a search for lower electronic states, in our DFT code (576 atoms): 62 s on one H100.", "dielectric-dependent r²SCAN hybrid single point of the host alone in the perfect supercell, with a search for lower electronic states, in our DFT code (576 atoms): 62 s on one H200."]}